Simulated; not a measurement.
{"formula": "HfSe5", "space_group": "Cmcm", "property": "one free layer's structure and bands, and the energy to peel it off the crystal", "method": {"name": "r²SCAN+rVV10", "program": "dft", "known_error": "In our tests its exfoliation energies lay within the wide scatter of measurements for three crystals and 35% under the one measurement for a fourth, and of gapless layers only graphene has been compared, whose work function it put 0.3 eV too low."}, "notes": ["The layer's values leave out spin–orbit coupling.", "The shortest contact between the crystal's layers is Se–Se.", "The layer was relaxed with about 14 Å of vacuum between its images, keeping its symmetry, and wasn't tested for distortions or unstable vibrations. Its cell is converged to about 0.3% by its stress, with any steps made between relaxations in fixed cells.", "The space group and the ground state are the bulk crystal's, as are the sizes of the errors in the later notes, though their warnings about the method hold for the layer too.", "The remaining notes are on the crystal's structure and ground state.", "The ground state's two gaps alone don't show whether spin–orbit coupling has inverted the bands."], "caution": "The crystal's structure or ground state is in some doubt; see the notes after the results.", "structure": {"free_layer": {"layer_group_in_its_standard_setting": "pmmn", "cell": {"a": 3.678, "b": 12.384, "gamma": 90.0}, "columns": ["element", "x", "y", "height_Å"], "atoms": [["Hf", 0.75, 0.25, -0.98], ["Hf", 0.25, 0.75, 0.98], ["Se", 0.25, 0.1541, -2.578], ["Se", 0.25, 0.3459, -2.578], ["Se", 0.75, 0.75, -1.017], ["Se", 0.25, 0.5606, -0.453], ["Se", 0.25, 0.9394, -0.453], ["Se", 0.75, 0.0606, 0.453], ["Se", 0.75, 0.4394, 0.453], ["Se", 0.25, 0.25, 1.017], ["Se", 0.75, 0.6541, 2.578], ["Se", 0.75, 0.8459, 2.578]], "relaxed_in": "r²SCAN+rVV10"}, "bulk_crystal": {"cell": {"a": 3.679, "b": 13.747, "c": 12.333}, "sites": [["Hf", "4c", 0, 0.178, 0.25], ["Se", "4c", 0, 0.8235, 0.25], ["Se", "8f", 0, 0.2829, 0.0606], ["Se", "8f", 0, 0.4382, 0.6536]], "relaxed_in": "r²SCAN+rVV10", "starting_structure": "a calculated one from the Open Quantum Materials Database"}}, "values": {"exfoliation_energy_meV_per_Å2": 16.9, "exfoliation_energy_meV_per_atom": 64, "layer_band_gap_eV": 0.0, "layer_work_function_eV": 5.12, "layer_magnetic_order": "none", "layer_thickness_between_outermost_nuclei_Å": 5.16, "layer_strain_when_freed_percent": {"least": 0.0, "greatest": 0.4}, "layer_spacing_in_the_crystal_Å": 6.87, "shortest_contact_between_layers_Å": 3.94}, "ground_state": {"method": "r²SCAN+rVV10", "program": "dft", "energy_above_hull_meV_per_atom": 29, "magnetic_order": "none"}, "notes_on_the_results": {"notes": ["The layer's bands touch or nearly do, so in this method any gap is under 0.05 eV.", "The remaining notes are on the crystal's structure and ground state.", "The ground state's bands, in r²SCAN+rVV10, touch or overlap only slightly, and that functional can close a real gap."]}, "run_times": {"this_property": ["r²SCAN+rVV10 single point, 7 runs (12 atoms): from 15 s (75 k-points, cell with vacuum) to 64 s (750 k-points) on 16 vCPUs (AMD EPYC), summing to 4.7 min.", "r²SCAN+rVV10 single point (12 atoms, 27 k-points, cell with vacuum): 24 s on 4 vCPUs (AMD EPYC).", "r²SCAN+rVV10 relaxation in a fixed cell, 4 runs (12 atoms, 75 k-points, cell with vacuum): from 21 s (4 steps) to 27 s (6 steps) on 16 vCPUs (AMD EPYC), summing to 1.7 min.", "r²SCAN+rVV10 single point with band energies, 5 runs (12 atoms, 27 k-points, cell with vacuum): from 13 s (bands at 17 k-points) to 27 s (bands at 44 k-points) on 16 vCPUs (AMD EPYC), summing to 98 s.", "r²SCAN+rVV10 single point with band energies (12 atoms, 27 k-points, bands at 6 k-points, cell with vacuum): 27 s on 4 vCPUs (AMD EPYC).", "Together these used 2.2 vCPU-hours."]}}